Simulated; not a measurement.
{"formula": "HfRh", "space_group": "Pm-3m", "property": "sound speeds, the Debye temperature, and rough estimates of the thermal conductivity", "method": {"name": "Christoffel's equation for sound, starting from the crystal as relaxed in RPBE", "program": "dft", "run_in": "RPBE", "by_quantity": ["Debye temperature, longitudinal speed of sound, transverse speed of sound: RPBE, from the elastic constants"], "in_general": "The elastic constants, from strained cells in the ground state's own method, give the speeds and the Debye temperature. Cahill's model gives the conductivity of a glass, and Slack's formula a rough one for the crystal, with no scattering calculated and the anharmonicity guessed from Poisson's ratio. In our test on 51 measured crystals, with r²SCAN's elastic constants, Slack's was typically off by a factor of 2.6, either way. The ground state's own program gives the stresses. Our own scripts fit the elastic constants to them, and apply the published formulas."}, "structure": {"cell": {"a": 3.297}, "sites": [["Hf", "1a", 0, 0, 0], ["Rh", "1b", 0.5, 0.5, 0.5]], "relaxed_in": "RPBE", "starting_structure": "a measured one from the Crystallography Open Database"}, "values": {"longitudinal_sound_speed_of_a_polycrystal_in_km/s": 3.93, "shear_sound_speed_of_a_polycrystal_in_km/s": 1.41, "Debye_mean_of_the_sound_speeds_in_km/s": 1.54, "highest_sound_speed_in_any_direction_in_km/s": 4.26, "lowest_sound_speed_in_any_direction_in_km/s": 0.8, "acoustic_impedance_of_a_polycrystal_in_MRayl": 51.2, "Debye_temperature_from_the_elastic_constants_in_K": 175, "least_lattice_thermal_conductivity_at_300_K_by_Cahill's_model_in_W/(m_K)": 0.52, "lattice_thermal_conductivity_at_300_K_by_Slack's_formula_in_W/(m_K)": null}, "notes_on_the_results": {"notes": ["Sound, from the elastic constants by the DFT code's RPBE: in a polycrystal 3.93 km/s lengthwise and 1.41 in shear, from a bulk modulus of 167 GPa, a shear modulus of 25.8 GPa and a density of 13.04 g/cm³. Its acoustic impedance is 51.2 MRayl.", "The three waves' speeds in km/s are 3.70, 2.01 and 2.01 along a. Over all directions they range from 0.80 to 4.26.", "Debye temperature: 175 K, from a mean speed of 1.54 km/s, which is over the single crystal's directions and weights the slowest waves most.", "Cahill's model gives 0.52 W/(m K) at 300 K for the conductivity that its lattice would have as a glass, which is roughly the least that it could have.", "In RPBE it is a metal, whose electrons carry and scatter heat, so Slack's estimate is left out."]}, "run_times": {"this_calculation": ["RPBE relaxation in a fixed cell for the elastic constants, 2 runs (2 atoms, 25×25×25 k-mesh, 1 step): 6 to 8 s each on 16 vCPUs (AMD EPYC)."]}}